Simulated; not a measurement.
{"subject": "Diffusion of H along the Σ9 (221)[1-10] symmetric tilt boundary of W (bcc)", "series": ["Solutes and the host's own atoms diffusing along the Σ9 (221)[1-10] symmetric tilt boundary of W (bcc), in which the moving element changes", "Diffusion of H along grain boundaries of W (bcc), in which the boundary changes", "Diffusion of H along the Σ9 (221)[1-10] symmetric tilt boundary of metals, in which the host changes"], "method": "Plane-wave PAW r²SCAN, at a cutoff of 510 eV, with no spin–orbit coupling, zero-point energy, tunnelling or entropy. The periodic cell has 148 sites and one defect, 7.1 Å from its images. Its size is fixed, as are the atoms at its second boundary, 13.3 Å away. The perfect crystal's cell has 128 sites, and meshes that are about as dense. A learned potential proposed the defect's forms and the hops between them, some of several atoms at once, within about 4.5 Å of the boundary. An optimiser of ours then relaxed on r²SCAN's forces the forms that might be lowest, and the forms and saddles of the lowest routes, aiming at 0.03 eV/Å, on 4 k-points and with a Gaussian smearing of 0.25 eV. Those runs had no spin. Hops in which atoms pass from site to site in a ring round the cell were left out. Each relaxed hop was traced from end to end, in steps that move no atom by more than about 0.7 Å, so a short one may have no points but its ends and its top. No frequencies were calculated. Each energy is a single point on 23 k-points, with a search for lower electronic states, extrapolated from a smearing of 0.15 eV. There the program solves a few k-points and interpolates to the rest, and the search's trials take a coarser mesh. The other methods are such single points on r²SCAN's deciding structures, on 23 k-points, scaled to their own volume of W: PBEsol (480 eV, lengths × 0.9952) and RPBE (480 eV, lengths × 1.0091). Lengths, charges and moments are r²SCAN's. A route is a chain of hops that carries H on without end, at least partly along the named direction, and its migration barrier is its highest point over that defect's lowest form. Each activation energy counts from the lowest state in its own cell, so where the boundary binds the mover it can have a higher one than the crystal and still carry more. An activation energy adds the cost of forming that defect from the lowest state of H in the same cell, with the host's atoms taken from or given to the perfect crystal. H was made to travel only as an interstitial.", "known_errors": "In random cases without a gap, a second search, twice as hard and on another potential, changed the easiest direction's value by 0.03 eV on average (2% of the mean value), and by over 0.1 eV in 4 of 32, and the other direction's by 0.02 eV on average (1% of the mean value), and by over 0.1 eV in 3 of 32. In tests, mostly of metals' grain boundaries, a new search in a cell of about twice the area changed the easiest direction's value by 0.15 eV on average (8% of the mean value), and by over 0.1 eV in 7 of 12, and the other direction's by 0.13 eV on average (6% of the mean value), and by over 0.1 eV in 3 of 11. One ordered boundary or interface at 0 K isn't a real one, which is more disordered and has many routes.", "lab_check": "This sort missed its lab check, of activation energies in metals. Differences between guests in one metal were off by 0.41 eV, or 148% of their measured size. Differences between metals' self-diffusion were off by 0.50 eV, or 54% of their measured size. Most guests' measurements are of the triple product, which includes segregation, and were compared with the route's top over the guest in the perfect crystal. The median of three of our higher-energy boundaries stood for a polycrystal. Each was taken in its easiest direction, though a real polycrystal needs the harder ones too.", "clean_boundary": {"method": "r²SCAN", "crystal": "bcc", "sigma": 9, "disorientation_deg": 38.94, "energy_J_m2": 2.921, "excess_volume_A": 0.24, "work_of_separation_J_m2": 4.91, "roomiest_hole_radius_A": 2.18, "roomiest_hole_radius_in_the_bulk_A": 1.77, "repeat_in_coincidence_cells": 3, "found_by": "A search of 2,034 trials on interatomic potentials, ranked by the learned PET-MAD, varied the grains' slide, the boundary's number of atoms and its repeat, at the crystal's composition. r²SCAN relaxed the lowest candidates, and this is the lowest of those that ended soundly, or the simplest that ties with it. Another form lies within 3% of its energy."}, "in_the_perfect_crystal": [{"defect": "H on a site", "searched": {"PET-MAD": {"starts": 7, "forms": 2}, "r²SCAN": {"forms": 2}}, "forms": [{"form": "A", "H": {"neighbours_A": {"W": [1.87, 2.23, 2.26, 2.26, 2.28]}, "next_atom_beyond_those_A": 3.38, "Voronoi_volume_A3": 13.8, "from_the_nearest_W_site_A": 1.29, "Bader_charge_e": -0.4}, "over_the_lowest_form_eV": {"r²SCAN": 0.0}}], "lowest_form_over_the_lowest_state_of_H_here_eV": {"r²SCAN": 2.3, "PBEsol": 2.12, "RPBE": 2.0}}, {"defect": "H as an interstitial", "searched": {"PET-MAD": {"starts": 18, "forms": 1, "paths": 11}, "r²SCAN": {"forms": 1, "paths": 1}}, "forms": [{"form": "A", "H": {"neighbours_A": {"W": [1.83, 1.83, 1.84, 1.84]}, "next_atom_beyond_those_A": 2.86, "Voronoi_volume_A3": 8.8, "Bader_charge_e": -0.59}, "over_the_lowest_form_eV": {"r²SCAN": 0.0}}], "lowest_form_over_the_lowest_state_of_H_here_eV": {"r²SCAN": 0.0, "PBEsol": 0.0, "RPBE": 0.0}, "main_hops": [{"hop": 1, "between_forms": ["A", "A"], "atoms_that_move_A": [["H", 1.11]], "H_at_the_top": {"neighbours_A": {"W": [1.77, 1.77, 1.79]}, "next_atom_beyond_those_A": 2.31, "Voronoi_volume_A3": 8.9, "Bader_charge_e": -0.57}, "top_over_its_two_ends_eV": {"r²SCAN": [0.22, 0.22]}, "top_over_the_lowest_form_eV": {"r²SCAN": 0.22}}], "lowest_route_in_any_direction": {"hops_in_a_repeat": 4, "repeat_A": 3.17, "highest_hop": 1, "migration_barrier_eV": {"r²SCAN": 0.22, "PBEsol": 0.21, "RPBE": 0.2}}}], "at_the_boundary": [{"defect": "H on a site", "searched": {"PET-MAD": {"starts": 64, "forms": 49}, "r²SCAN": {"forms": 3}}, "forms": [{"form": "A", "H": {"height_A": 2.02, "neighbours_A": {"W": [1.93, 1.95, 1.98]}, "next_atom_beyond_those_A": 2.5, "Voronoi_volume_A3": 12.1, "from_the_nearest_W_site_A": 0.9, "Bader_charge_e": -0.46}, "host_atoms_well_off_their_sites": 2, "over_the_lowest_form_eV": {"r²SCAN": 0.0}}], "lowest_form_over_the_lowest_state_of_H_here_eV": {"r²SCAN": 0.67, "PBEsol": 0.64, "RPBE": 0.62}}, {"defect": "H as an interstitial", "searched": {"PET-MAD": {"starts": 224, "forms": 204, "paths": 934}, "r²SCAN": {"forms": 38, "paths": 24, "further_tops_looked_at": 67}}, "forms": [{"form": "A", "H": {"height_A": 0.84, "neighbours_A": {"W": [1.97, 2.05, 2.06, 2.14, 2.14]}, "next_atom_beyond_those_A": 3.09, "Voronoi_volume_A3": 11.0, "Bader_charge_e": -0.48}, "over_the_lowest_form_eV": {"r²SCAN": 0.0}}, {"form": "B", "H": {"height_A": 0.28, "neighbours_A": {"W": [1.97, 2.05, 2.05, 2.23]}, "next_atom_beyond_those_A": 2.7, "Voronoi_volume_A3": 11.8, "Bader_charge_e": -0.46}, "over_the_lowest_form_eV": {"r²SCAN": 0.01}}, {"form": "C", "H": {"height_A": 0.11, "neighbours_A": {"W": [1.93, 1.94, 2.04]}, "next_atom_beyond_those_A": 2.31, "Voronoi_volume_A3": 11.2, "Bader_charge_e": -0.48}, "over_the_lowest_form_eV": {"r²SCAN": 0.04}}, {"form": "D", "H": {"height_A": 0.27, "neighbours_A": {"W": [1.97, 2.05, 2.05, 2.23]}, "next_atom_beyond_those_A": 2.71, "Voronoi_volume_A3": 11.8, "Bader_charge_e": -0.46}, "host_atoms_well_off_their_sites": 4, "over_the_lowest_form_eV": {"r²SCAN": 0.1}}, {"form": "E", "H": {"height_A": 0.27, "neighbours_A": {"W": [1.97, 2.04, 2.05, 2.24]}, "next_atom_beyond_those_A": 2.72, "Voronoi_volume_A3": 11.8, "Bader_charge_e": -0.46}, "host_atoms_well_off_their_sites": 4, "over_the_lowest_form_eV": {"r²SCAN": 0.11}}, {"form": "F", "H": {"height_A": 0.31, "neighbours_A": {"W": [1.88, 1.93, 1.96, 1.99]}, "next_atom_beyond_those_A": 2.68, "Voronoi_volume_A3": 10.5, "Bader_charge_e": -0.52}, "over_the_lowest_form_eV": {"r²SCAN": 0.12}}, {"form": "G", "H": {"height_A": 2.15, "neighbours_A": {"W": [1.96, 2.04, 2.09, 2.25, 2.3, 2.4]}, "next_atom_beyond_those_A": 3.35, "Voronoi_volume_A3": 10.8, "Bader_charge_e": -0.45}, "host_atoms_well_off_their_sites": 1, "over_the_lowest_form_eV": {"r²SCAN": 0.12}}, {"form": "H", "H": {"height_A": 1.07, "neighbours_A": {"W": [2.01, 2.04, 2.11, 2.15, 2.19]}, "next_atom_beyond_those_A": 2.92, "Voronoi_volume_A3": 11.2, "Bader_charge_e": -0.46}, "host_atoms_well_off_their_sites": 1, "over_the_lowest_form_eV": {"r²SCAN": 0.14}}, {"form": "I", "H": {"height_A": 0.91, "neighbours_A": {"W": [1.95, 1.97, 2.05, 2.1, 2.14, 2.48]}, "next_atom_beyond_those_A": 3.17, "Voronoi_volume_A3": 9.6, "Bader_charge_e": -0.45}, "over_the_lowest_form_eV": {"r²SCAN": 0.19}}, {"form": "J", "H": {"height_A": 0.16, "neighbours_A": {"W": [2.0, 2.06, 2.13, 2.34, 2.4, 2.49]}, "next_atom_beyond_those_A": 3.08, "Voronoi_volume_A3": 11.4, "Bader_charge_e": -0.45}, "host_atoms_well_off_their_sites": 4, "over_the_lowest_form_eV": {"r²SCAN": 0.2}}, {"form": "K", "H": {"height_A": 0.29, "neighbours_A": {"W": [1.92, 1.92, 1.95, 2.0]}, "next_atom_beyond_those_A": 2.62, "Voronoi_volume_A3": 10.1, "Bader_charge_e": -0.51}, "over_the_lowest_form_eV": {"r²SCAN": 0.21}}, {"form": "L", "H": {"height_A": 0.42, "neighbours_A": {"W": [1.89, 1.94, 1.95, 1.99]}, "next_atom_beyond_those_A": 2.69, "Voronoi_volume_A3": 10.1, "Bader_charge_e": -0.46}, "over_the_lowest_form_eV": {"r²SCAN": 0.26}}, {"form": "M", "H": {"height_A": 0.54, "neighbours_A": {"W": [1.87, 1.9, 1.96, 1.97]}, "next_atom_beyond_those_A": 2.74, "Voronoi_volume_A3": 10.3, "Bader_charge_e": -0.53}, "host_atoms_well_off_their_sites": 1, "over_the_lowest_form_eV": {"r²SCAN": 0.32}}], "lowest_form_over_the_lowest_state_of_H_here_eV": {"r²SCAN": 0.0, "PBEsol": 0.0, "RPBE": 0.0}, "main_hops": [{"hop": 1, "between_forms": ["D", "K"], "atoms_that_move_A": [["H", 1.75], ["W", 1.19], ["W", 1.15], ["W", 0.95], ["W", 0.93]], "H_at_the_top": {"height_A": 0.31, "neighbours_A": {"W": [1.89, 1.92, 1.97, 2.0]}, "next_atom_beyond_those_A": 2.71, "Voronoi_volume_A3": 10.3, "Bader_charge_e": -0.51}, "top_over_its_two_ends_eV": {"r²SCAN": [0.26, 0.15]}, "top_over_the_lowest_form_eV": {"r²SCAN": 0.36}}, {"hop": 2, "between_forms": ["E", "C"], "atoms_that_move_A": [["H", 1.61], ["W", 1.17], ["W", 1.14], ["W", 0.99], ["W", 0.89]], "H_at_the_top": {"height_A": 0.24, "neighbours_A": {"W": [2.07, 2.07, 2.14, 2.25, 2.31, 2.54]}, "next_atom_beyond_those_A": 3.0, "Voronoi_volume_A3": 11.3, "Bader_charge_e": -0.45}, "top_over_its_two_ends_eV": {"r²SCAN": [0.27, 0.33]}, "top_over_the_lowest_form_eV": {"r²SCAN": 0.37}}, {"hop": 3, "between_forms": ["I", "L"], "atoms_that_move_A": [["H", 1.39]], "H_at_the_top": {"height_A": 0.76, "neighbours_A": {"W": [1.9, 2.0, 2.01]}, "next_atom_beyond_those_A": 2.25, "Voronoi_volume_A3": 9.9, "Bader_charge_e": -0.4}, "top_over_its_two_ends_eV": {"r²SCAN": [0.19, 0.12]}, "top_over_the_lowest_form_eV": {"r²SCAN": 0.38}}, {"hop": 4, "between_forms": ["D", "F"], "atoms_that_move_A": [["W", 1.22], ["W", 1.15], ["H", 1.01], ["W", 0.95], ["W", 0.95]], "H_at_the_top": {"height_A": 0.16, "neighbours_A": {"W": [1.99, 2.02, 2.04, 2.04]}, "next_atom_beyond_those_A": 2.47, "Voronoi_volume_A3": 11.0, "Bader_charge_e": -0.47}, "top_over_its_two_ends_eV": {"r²SCAN": [0.29, 0.27]}, "top_over_the_lowest_form_eV": {"r²SCAN": 0.39}}, {"hop": 5, "between_forms": ["I", "H"], "atoms_that_move_A": [["W", 1.02]], "W_at_the_top": {"height_A": 0.93, "neighbours_A": {"H": [1.93]}, "next_atom_beyond_those_A": 2.62, "Voronoi_volume_A3": 16.2, "Bader_charge_e": 0.16}, "top_over_its_two_ends_eV": {"r²SCAN": [0.21, 0.25]}, "top_over_the_lowest_form_eV": {"r²SCAN": 0.4}}, {"hop": 6, "between_forms": ["J", "K"], "atoms_that_move_A": [["W", 1.11], ["W", 1.11], ["W", 0.96], ["W", 0.91]], "W_at_the_top": {"height_A": 0.16, "neighbours_A": {"W": [2.49, 2.53, 2.66, 2.78, 2.81, 3.0, 3.0]}, "next_atom_beyond_those_A": 3.18, "Voronoi_volume_A3": 17.7, "Bader_charge_e": 0.02}, "top_over_its_two_ends_eV": {"r²SCAN": [0.25, 0.24]}, "top_over_the_lowest_form_eV": {"r²SCAN": 0.45}}, {"hop": 7, "between_forms": ["M", "B"], "atoms_that_move_A": [["W", 1.09], ["H", 0.97]], "H_at_the_top": {"height_A": 0.18, "neighbours_A": {"W": [1.96, 1.97, 2.0, 2.07]}, "next_atom_beyond_those_A": 2.66, "Voronoi_volume_A3": 10.7, "Bader_charge_e": -0.45}, "top_over_its_two_ends_eV": {"r²SCAN": [0.18, 0.48]}, "top_over_the_lowest_form_eV": {"r²SCAN": 0.49}}, {"hop": 8, "between_forms": ["G", "M"], "atoms_that_move_A": [["H", 1.94]], "H_at_the_top": {"height_A": 1.09, "neighbours_A": {"W": [1.77, 1.8, 1.82]}, "next_atom_beyond_those_A": 2.53, "Voronoi_volume_A3": 11.1, "Bader_charge_e": -0.53}, "top_over_its_two_ends_eV": {"r²SCAN": [0.38, 0.19]}, "top_over_the_lowest_form_eV": {"r²SCAN": 0.51}}], "lowest_route_along_[1-10]": {"hops_in_a_repeat": 11, "repeat_A": {"[1-10]": 13.44, "[11-4]": 0.0}, "highest_hop": 6, "migration_barrier_eV": {"r²SCAN": 0.45, "PBEsol": 0.45, "RPBE": 0.39}}, "lowest_route_along_[11-4]": {"hops_in_a_repeat": 7, "repeat_A": {"[1-10]": 2.24, "[11-4]": 6.72}, "highest_hop": 8, "migration_barrier_eV": {"r²SCAN": 0.51, "PBEsol": 0.45, "RPBE": 0.39}}}], "result": {"in the perfect crystal": {"carried_in_r²SCAN_by": "H as an interstitial", "activation_energy_eV": {"r²SCAN": 0.22, "PBEsol": 0.21, "RPBE": 0.2}}, "along [1-10]": {"carried_in_r²SCAN_by": "H as an interstitial", "activation_energy_eV": {"r²SCAN": 0.45, "PBEsol": 0.45, "RPBE": 0.39}}, "along [11-4]": {"carried_in_r²SCAN_by": "H as an interstitial", "activation_energy_eV": {"r²SCAN": 0.51, "PBEsol": 0.45, "RPBE": 0.39}}, "segregation_energy_eV_negative_if_bound": {"r²SCAN": -0.96, "PBEsol": -0.99, "RPBE": -0.91}, "easiest_top_over_the_lowest_state_in_the_perfect_crystal_eV": {"r²SCAN": -0.51, "PBEsol": -0.54, "RPBE": -0.52}, "easiest_direction_less_the_perfect_crystal_eV": {"r²SCAN": 0.23, "PBEsol": 0.24, "RPBE": 0.19}, "agreement": "The methods agree on the sign. In r²SCAN, PBEsol and RPBE the activation energy is higher along the boundary. They span 0.05 eV, or 21% of the largest.", "with_the_segregation_energy_counted": {"about": "That difference plus the segregation energy is the change in the activation energy of the flux of H, while it's dilute and in equilibrium with the perfect crystal. A strongly bound one soon fills its sites, and then gains less.", "easiest_direction_less_the_perfect_crystal_eV": {"r²SCAN": -0.73, "PBEsol": -0.75, "RPBE": -0.72}, "agreement": "The methods agree on the sign. In r²SCAN, PBEsol and RPBE that flux has a lower activation energy along the boundary. They span 0.03 eV, or 4% of the largest."}, "log10_rates": {"about": "The common logarithm of (kT/h) exp(−E/kT), per second, with that activation energy as E. The prefactor is assumed, and entropies and correlation are left out, so it may be off by a few powers of ten.", "at_100_C": {"easiest direction": {"r²SCAN": 6.8, "PBEsol": 6.8, "RPBE": 7.6, "spread": 0.8}, "perfect crystal": {"r²SCAN": 9.9, "PBEsol": 10.1, "RPBE": 10.2, "spread": 0.3}}, "at_400_C": {"easiest direction": {"r²SCAN": 9.8, "PBEsol": 9.8, "RPBE": 10.2, "spread": 0.4}, "perfect crystal": {"r²SCAN": 11.5, "PBEsol": 11.6, "RPBE": 11.6, "spread": 0.1}}}}, "structures": {"of": "H as an interstitial, at the boundary, relaxed in r²SCAN", "cell_A": [[11.2041, -6.7224, 0.0], [2.2408, 6.7224, 0.0], [0.0, 0.0, 26.5355]], "boundary_at_z_A": 13.27, "symbols": "W W W W W W W W W W W W W W W W W W W W W W W W W W W W W W W W W W W W W W W W W W W W W W W W W W W W W W W W W W W W W W W W W W W W W W W W W W W W W W W W W W W W W W W W W W W W W W W W W W W W W W W W W W W W W W W W W W W W W W W W W W W W W W W W W W W W W W W W W W W W W W W W W W W W H", "lowest_form_A": [[1.91, 5.36, 0.0], [10.33, -1.67, 0.23], [5.7, 3.0, 0.77], [1.04, 2.96, 0.8], [7.98, -3.82, 0.98], [3.44, 1.23, 1.16], [7.95, 1.4, 1.28], [10.16, -5.34, 1.3], [5.78, 0.05, 1.89], [1.16, 0.06, 1.93], [3.32, 0.08, 24.6], [12.12, 0.03, 24.6], [9.99, 1.42, 25.21], [5.56, 1.39, 25.25], [1.02, 1.23, 25.32], [9.93, -3.83, 25.56], [7.91, 3.0, 25.69], [3.28, 2.98, 25.76], [7.58, -1.69, 26.28], [4.79, -1.35, 26.51], [4.48, 5.33, 26.53], [10.2, 0.08, 2.02], [3.47, -1.5, 2.43], [8.0, -1.5, 2.44], [12.38, -1.5, 2.51], [3.45, 3.73, 2.73], [5.72, -2.99, 2.8], [10.18, -3.0, 2.93], [5.69, 2.25, 3.42], [1.23, 2.25, 3.46], [7.95, -4.49, 3.54], [3.46, 0.77, 3.95], [7.94, 0.77, 3.99], [10.2, -5.96, 4.03], [5.71, -0.76, 4.49], [3.46, 5.96, 4.52], [10.19, -0.75, 4.58], [5.7, 4.47, 5.01], [7.95, -2.23, 5.05], [12.43, -2.25, 5.07], [3.46, 3.0, 5.52], [7.94, 2.99, 5.53], [10.2, -3.73, 5.6], [5.7, 1.5, 6.06], [1.24, 1.5, 6.1], [10.19, 1.5, 6.12], [3.46, 0.0, 6.59], [7.95, -0.0, 6.62], [12.44, 0.0, 6.65], [5.71, -1.5, 7.12], [3.47, 5.23, 7.14], [10.19, -1.5, 7.18], [5.7, 3.74, 7.64], [7.95, -3.0, 7.71], [12.44, -2.99, 7.71], [7.94, 2.24, 8.17], [3.47, 2.25, 8.19], [10.2, -4.47, 8.23], [5.7, 0.74, 8.67], [1.25, 0.78, 8.74], [10.19, 0.76, 8.74], [3.48, -0.75, 9.22], [7.94, -0.78, 9.25], [12.44, -0.75, 9.29], [3.46, 4.51, 9.73], [5.71, -2.26, 9.75], [10.19, -2.26, 9.81], [5.7, 3.0, 10.3], [1.25, 3.01, 10.46], [7.94, -3.75, 10.47], [7.91, 1.48, 10.72], [3.53, 1.51, 10.82], [10.22, -5.21, 10.82], [5.69, -0.08, 11.26], [10.14, -0.07, 11.33], [1.34, -0.02, 11.34], [3.47, -1.44, 11.92], [7.9, -1.38, 11.98], [12.44, -1.23, 12.05], [3.52, 3.86, 12.28], [5.56, -2.98, 12.42], [10.17, -2.98, 12.48], [5.9, 1.79, 12.94], [8.66, 1.36, 13.24], [8.97, -5.33, 13.26], [11.54, -5.36, 13.28], [3.09, 1.72, 13.51], [7.76, -3.0, 14.04], [12.39, -2.96, 14.07], [5.45, 3.86, 14.27], [10.01, -1.23, 14.43], [5.49, -1.41, 14.56], [3.26, 5.34, 14.57], [7.67, -0.05, 15.15], [12.28, -0.06, 15.2], [3.2, -0.08, 15.31], [9.97, 1.51, 15.7], [5.46, 1.52, 15.7], [1.05, 1.51, 15.79], [9.99, -3.72, 16.01], [7.72, 3.0, 16.08], [3.26, 3.01, 16.22], [7.75, -2.24, 16.69], [12.21, -2.24, 16.74], [5.49, 4.49, 16.82], [9.98, -0.76, 17.22], [5.5, -0.76, 17.27], [3.24, 5.97, 17.31], [7.73, 0.76, 17.76], [9.98, -5.95, 17.8], [3.26, 0.76, 17.85], [7.74, -4.47, 18.28], [5.5, 2.24, 18.32], [1.01, 2.25, 18.34], [9.98, -2.99, 18.8], [5.5, -2.99, 18.81], [3.25, 3.74, 18.87], [7.74, -1.49, 19.33], [12.21, -1.5, 19.38], [3.26, -1.5, 19.4], [9.98, 0.0, 19.86], [5.5, 0.01, 19.9], [1.01, 0.0, 19.93], [7.74, 1.51, 20.4], [9.98, -5.22, 20.41], [3.26, 1.5, 20.46], [7.74, -3.73, 20.92], [1.01, 2.99, 20.99], [5.5, 3.0, 20.99], [5.51, -2.23, 21.45], [9.98, -2.24, 21.47], [3.25, 4.48, 21.51], [7.75, -0.74, 21.95], [12.2, -0.77, 22.01], [3.26, -0.76, 22.02], [9.98, 0.76, 22.49], [5.51, 0.79, 22.52], [1.01, 0.75, 22.56], [9.99, -4.5, 23.01], [7.75, 2.26, 23.03], [3.26, 2.26, 23.09], [7.76, -2.99, 23.58], [12.2, -3.01, 23.74], [5.52, 3.75, 23.75], [5.56, -1.48, 24.0], [9.93, -1.5, 24.08], [3.24, 5.21, 24.09], [7.77, 0.1, 24.53], [4.65, 0.51, 14.11]], "top_of_the_easiest_route_A": [[1.91, 5.36, 0.0], [10.33, -1.67, 0.23], [5.7, 3.0, 0.77], [1.04, 2.96, 0.8], [7.98, -3.82, 0.98], [3.44, 1.23, 1.16], [7.95, 1.4, 1.28], [10.16, -5.34, 1.3], [5.78, 0.05, 1.89], [1.16, 0.06, 1.93], [3.32, 0.08, 24.6], [12.12, 0.03, 24.6], [9.99, 1.42, 25.21], [5.56, 1.39, 25.25], [1.02, 1.23, 25.32], [9.93, -3.83, 25.56], [7.91, 3.0, 25.69], [3.28, 2.98, 25.76], [7.58, -1.69, 26.28], [4.79, -1.35, 26.51], [4.48, 5.33, 26.53], [10.18, 0.09, 2.02], [3.46, -1.5, 2.44], [7.98, -1.5, 2.44], [12.36, -1.5, 2.51], [3.43, 3.73, 2.73], [5.7, -2.99, 2.81], [10.15, -3.0, 2.93], [5.67, 2.25, 3.43], [1.2, 2.25, 3.45], [7.91, -4.48, 3.54], [3.44, 0.76, 3.95], [7.91, 0.77, 4.01], [10.16, -5.96, 4.03], [5.68, -0.76, 4.51], [3.43, 5.95, 4.51], [10.14, -0.75, 4.57], [5.67, 4.47, 5.02], [7.9, -2.23, 5.06], [12.39, -2.25, 5.05], [3.43, 2.99, 5.51], [7.9, 3.0, 5.56], [10.14, -3.73, 5.59], [5.66, 1.5, 6.08], [1.19, 1.5, 6.08], [10.14, 1.51, 6.13], [3.42, -0.0, 6.58], [7.89, 0.01, 6.65], [12.38, 0.0, 6.63], [5.65, -1.5, 7.15], [3.42, 5.21, 7.12], [10.12, -1.49, 7.18], [5.65, 3.73, 7.67], [7.88, -2.98, 7.73], [12.37, -2.99, 7.68], [7.88, 2.25, 8.22], [3.41, 2.23, 8.17], [10.13, -4.47, 8.21], [5.63, 0.76, 8.71], [1.17, 0.75, 8.67], [10.12, 0.78, 8.75], [3.4, -0.78, 9.22], [7.87, -0.76, 9.3], [12.36, -0.75, 9.24], [3.4, 4.48, 9.72], [5.64, -2.25, 9.8], [10.11, -2.23, 9.8], [5.6, 2.99, 10.4], [1.16, 3.01, 10.34], [7.88, -3.72, 10.53], [7.83, 1.51, 10.8], [3.35, 1.49, 10.76], [10.17, -5.2, 10.77], [5.53, -0.06, 11.33], [10.14, -0.03, 11.33], [1.18, -0.12, 11.22], [3.36, -1.43, 11.95], [7.84, -1.22, 12.08], [12.41, -1.35, 11.95], [3.31, 3.75, 12.34], [5.54, -2.98, 12.48], [10.23, -2.96, 12.45], [6.39, 1.4, 13.25], [8.94, 1.42, 13.26], [9.28, -5.25, 13.29], [12.06, -5.25, 13.11], [3.64, 1.47, 13.41], [7.88, -2.94, 14.03], [12.41, -2.97, 14.16], [5.46, 3.74, 14.1], [10.09, -1.26, 14.51], [5.54, -1.33, 14.51], [3.34, 5.31, 14.57], [7.78, -0.05, 15.18], [12.4, -0.04, 15.22], [3.28, -0.12, 15.29], [10.09, 1.53, 15.71], [5.51, 1.5, 15.76], [1.14, 1.51, 15.76], [10.09, -3.7, 16.08], [7.81, 2.98, 16.02], [3.32, 3.0, 16.2], [7.81, -2.25, 16.7], [12.29, -2.22, 16.76], [5.57, 4.46, 16.76], [10.06, -0.75, 17.24], [5.57, -0.78, 17.26], [3.32, 5.96, 17.31], [7.8, 0.77, 17.77], [10.06, -5.95, 17.8], [3.32, 0.75, 17.85], [7.8, -4.46, 18.29], [5.56, 2.24, 18.33], [1.08, 2.25, 18.34], [10.04, -2.98, 18.81], [5.56, -2.99, 18.8], [3.31, 3.73, 18.86], [7.8, -1.49, 19.34], [12.27, -1.5, 19.38], [3.31, -1.5, 19.39], [10.04, 0.01, 19.87], [5.55, 0.0, 19.89], [1.06, 0.0, 19.93], [7.79, 1.51, 20.4], [10.03, -5.22, 20.41], [3.3, 1.5, 20.45], [7.78, -3.73, 20.92], [1.06, 2.99, 20.99], [5.54, 3.0, 20.98], [5.54, -2.23, 21.45], [10.02, -2.24, 21.47], [3.3, 4.47, 21.5], [7.78, -0.74, 21.95], [12.24, -0.77, 22.01], [3.3, -0.76, 22.01], [10.01, 0.76, 22.49], [5.54, 0.79, 22.52], [1.04, 0.75, 22.56], [10.01, -4.5, 23.02], [7.78, 2.26, 23.03], [3.29, 2.26, 23.09], [7.77, -2.99, 23.58], [12.22, -3.01, 23.74], [5.54, 3.75, 23.75], [5.58, -1.48, 24.0], [9.94, -1.5, 24.08], [3.26, 5.21, 24.09], [7.78, 0.1, 24.53], [11.11, -0.38, 13.0]]}, "run_times": ["search for forms and paths on the learned potential PET-MAD, 17 runs (128 to 149 atoms): 1 to 926 s each on 8 vCPUs (AMD EPYC, AMD EPYC 9755, Intel Xeon).", "search for forms and paths on the learned potential PET-MAD (149 atoms): 4,802 s on 16 vCPUs (Intel Xeon 6975P-C).", "force constants on the learned potential PET-MAD, from which DFT's optimiser starts, 18 runs (148 to 149 atoms): 61 to 311 s each on 8 vCPUs (AMD EPYC 9755).", "r²SCAN relaxations of forms, paths and saddles in the DFT code, 23 runs (148 to 149 atoms): 15 to 234 s each on one H100.", "r²SCAN single point, with a search for lower electronic states, in the DFT code, 26 runs (128 to 149 atoms): 36 to 58 s each on one H100.", "PBEsol stresses of the perfect crystal, for its lattice, in the DFT code (1 atoms): 4 s on 16 vCPUs (AMD EPYC).", "PBEsol single point, with a search for lower electronic states, in the DFT code, 8 runs (148 to 149 atoms): 24 to 34 s each on one H100.", "RPBE stresses of the perfect crystal, for its lattice, in the DFT code (1 atoms): 5 s on 16 vCPUs (AMD EPYC).", "RPBE single point, with a search for lower electronic states, in the DFT code, 8 runs (148 to 149 atoms): 24 to 35 s each on one H100.", "r²SCAN relaxations of forms, paths and saddles in the DFT code, 3 runs (128 to 129 atoms): 517 to 1,057 s each on 8 vCPUs (AMD EPYC 9755).", "PBEsol single point, with a search for lower electronic states, in the DFT code, 4 runs (128 to 129 atoms): 151 to 413 s each on 16 vCPUs (Intel Xeon).", "RPBE single point, with a search for lower electronic states, in the DFT code, 4 runs (128 to 129 atoms): 161 to 369 s each on 16 vCPUs (AMD EPYC, Intel Xeon).", "r²SCAN single point, with a search for lower electronic states, in the DFT code (128 atoms): 710 s on 16 vCPUs (Intel Xeon)."]}